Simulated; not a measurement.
{"formula": "RbNa2Sn2Br7", "space_group": "Imm2", "property": "effective masses", "method": {"name": "r²SCAN+rVV10 without spin–orbit coupling or phonons, as the bare bands' conductivity masses, averaged over each edge's carriers at 300 K", "program": "The DFT code and BoltzTraP2 26.3.1", "known_error": "In our tests against HSE06 with spin–orbit coupling, r²SCAN's mean masses were 8% off for the electrons of 12 semiconductors and 13% off for the holes of nine, which were mostly too light."}, "notes": ["A carrier's mass is the harmonic mean over directions.", "The distance to the next band is the least at one k-point, among the states within 0.1 eV of the edge.", "Spin–orbit coupling on its heavy atoms can change the masses markedly.", "Values are capped at 50 mₑ. A heavier mass is only rough, and the interpolation's noise can make it far too light.", "Coordinates of k are in the reciprocal axes of the conventional cell.", "The remaining notes are on the crystal's structure and ground state.", "The gap of a halide in r²SCAN+rVV10 is typically 25 to 35% too narrow, by our tests.", "With spin–orbit coupling a gap in r²SCAN+rVV10 is usually too narrow, so it needn't be nearer the real one than the gap without."], "caution": "The crystal's structure or ground state is in some doubt; see the notes after the results.", "structure": {"cell": {"a": 5.845, "b": 22.911, "c": 5.876}, "sites": [["Rb", "2a", 0, 0, 0], ["Na", "4d", 0, 0.2504, 0.476], ["Sn", "4d", 0, 0.3765, 0.9745], ["Br", "2b", 0, 0.5, 0.9401], ["Br", "4d", 0, 0.1181, 0.4718], ["Br", "4d", 0, 0.2453, 0.977], ["Br", "4d", 0, 0.3828, 0.4502]], "relaxed_in": "r²SCAN+rVV10", "starting_structure": "a calculated one from the Alexandria database"}, "values": {"electron_mass_mₑ": 0.31, "electron_masses_by_direction_mₑ": {"along a": 0.14, "along c": 0.41, "along b": 7.3}, "electron_density_of_states_mass_mₑ": 0.77, "effective_density_of_conduction_states_at_300_K_per_cm3": 1.7e+19, "conduction_bottom_at": "zone-boundary point k = (0.5, 0, 0.5)", "distance_to_the_next_conduction_band_eV": 0.05, "hole_mass_mₑ": 0.2, "hole_masses_by_direction_mₑ": {"along a": 0.13, "along c": 0.15, "along b": "over 50"}, "hole_density_of_states_mass_mₑ": 0.61, "effective_density_of_valence_states_at_300_K_per_cm3": 1.2e+19, "valence_top_at": "zone-boundary point k = (0.5, 0, 0.5)", "distance_to_the_next_valence_band_eV": 0.39}, "ground_state": {"method": "r²SCAN+rVV10", "program": "dft", "energy_above_hull_meV_per_atom": 49, "magnetic_order": "none"}, "notes_on_the_results": {"notes": ["Holes, whose edge lies at the zone-boundary point k = (0.5, 0, 0.5): 0.13 mₑ along a, 0.15 along c and 2200 along b, with a harmonic mean of 0.20. Their density-of-states mass, with all bands and valleys, is 0.61 mₑ. At the edge's own wavevector, the next band lies 0.40 eV lower. Among the states within 0.1 eV of the edge, that vertical distance falls to about 0.39 eV.", "The remaining notes are on the crystal's structure and ground state.", "The crystal's relaxation moved far from the starting structure."]}, "run_times": {"this_property": ["r²SCAN+rVV10 single point with band energies, 6 runs (12 atoms, 25 k-points): from 12 s (bands at 32 k-points) to 59 s (bands at 320 k-points) on 16 vCPUs, summing to 2.8 min.", "r²SCAN+rVV10 single point with band energies (12 atoms, 25 k-points, bands at 1 k-point): 20 s on 4 vCPUs (Intel Xeon).", "BoltzTraP2, band interpolation and Boltzmann transport (12 atoms, 6 bands, 647 irreducible k-points): 11 s on 4 vCPUs (AMD EPYC).", "Together these used 47 vCPU-minutes."]}}